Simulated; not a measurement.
{"formula": "K3LiBe2H8", "space_group": "P-3m1", "property": "effective masses", "method": {"name": "r²SCAN without spin–orbit coupling or phonons, as the bare bands' conductivity masses, averaged over each edge's carriers at 300 K", "program": "The DFT code and BoltzTraP2 26.3.1", "known_error": "In our tests against HSE06 with spin–orbit coupling, r²SCAN's mean masses were 8% off for the electrons of 12 semiconductors and 13% off for the holes of nine, which were mostly too light."}, "notes": ["A carrier's mass is the harmonic mean over directions.", "The distance to the next band is the least at one k-point, among the states within 0.1 eV of the edge.", "The remaining notes are on the crystal's structure and ground state.", "The gap in r²SCAN is typically 20 to 30% too narrow, by our tests."], "structure": {"cell": {"a": 5.341, "c": 7.157}, "sites": [["K", "1a", 0, 0, 0], ["K", "2d", "1/3", "2/3", 0.3089], ["Li", "1b", 0, 0, 0.5], ["Be", "2d", "1/3", "2/3", 0.7398], ["H", "2d", "1/3", "2/3", 0.939], ["H", "6i", 0.185, 0.815, 0.6665]], "relaxed_in": "r²SCAN", "starting_structure": "a calculated one, made by putting other elements into a structure from the Materials Project or the Crystallography Open Database and relaxing it with the learned potential PET-OMat"}, "values": {"electron_mass_mₑ": 0.64, "electron_masses_by_direction_mₑ": {"in the ab plane": 0.74, "along c": 0.5}, "electron_density_of_states_mass_mₑ": 1.0, "effective_density_of_conduction_states_at_300_K_per_cm3": 2.5e+19, "conduction_bottom_at": "K", "distance_to_the_next_conduction_band_eV": 0.89, "hole_mass_mₑ": 1.9, "hole_masses_by_direction_mₑ": {"in the ab plane": 4.1, "along c": 0.91}, "hole_density_of_states_mass_mₑ": 3.2, "effective_density_of_valence_states_at_300_K_per_cm3": 1.4e+20, "valence_top_at": "Γ", "distance_to_the_next_valence_band_eV": 0.36}, "ground_state": {"method": "r²SCAN", "program": "dft", "energy_above_hull_meV_per_atom": 12, "magnetic_order": "none"}, "run_times": {"this_property": ["r²SCAN single point with band energies (14 atoms, 72 k-points, bands at 50 k-points): 9 s on 4 vCPUs (Intel Xeon).", "r²SCAN single point with band energies, 4 runs (14 atoms, 72 k-points): from 4 s (bands at 233 k-points) to 10 s (bands at 320 k-points) on 16 vCPUs (Intel Xeon), summing to 25 s.", "BoltzTraP2, band interpolation and Boltzmann transport (14 atoms, 3 bands, 423 irreducible k-points): 10 s on 4 vCPUs (Intel Xeon).", "Together these used 7.9 vCPU-minutes."]}}